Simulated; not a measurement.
{"formula": "K2CoSe2", "space_group": "Ibam", "property": "magnetic ground state among collinear orders", "method": {"name": "r²SCAN+rVV10", "program": "dft", "known_error": "On insulators without a U in our tests, it told rightly whether a magnet has a net moment or is an antiferromagnet in 124 of 135, missed measured ordered moments by 0.4 μB on average, and gave an order to 9 of 22 that really have none. Its competing phases and elements may have used one too. Put on one zero, their energies agreed within 0.13 meV per atom in nine of ten, but about one magnetic run in fifty ended in another state."}, "notes": ["The moments are spins alone, and a site's is that within a sphere whose radius is about 0.4 of its atom's shortest bond.", "Without a U, the gap in r²SCAN+rVV10 of a compound with moments on an open d shell can be several times too narrow."], "caution": "Some of these results are doubtful; see the notes after them.", "values": {"magnetic_order": "antiferromagnetic", "kind_of_order_is_decided_in_this_method": true, "net_moment_μB_per_formula_unit": 0.0, "site_moments_μB": {"Co": [2.28, -2.28]}, "list_of_orders": [{"order": "the ground state's order (spins opposed in all of the Co–Co pairs at 3.15 Å, none at 6.86 Å and all at 7.40 Å)", "energy_meV_per_magnetic_atom": -103}, {"order": "spins opposed in all of the Co–Co pairs at 3.15 Å, all at 6.86 Å and half at 7.40 Å", "energy_meV_per_magnetic_atom": -103}, {"order": "spins opposed in all of the Co–Co pairs at 3.15 Å, none at 6.86 Å and none at 7.40 Å", "energy_meV_per_magnetic_atom": -102}, {"order": "spins opposed in half of the Co–Co pairs at 3.15 Å, none at 6.86 Å and half at 7.40 Å", "energy_meV_per_magnetic_atom": -55}, {"order": "parallel spins", "energy_meV_per_magnetic_atom": 0}]}, "structure": {"cell": {"a": 6.852, "b": 13.048, "c": 6.302}, "sites": [["K", "8j", 0.1692, 0.3551, 0], ["Co", "4a", 0, 0, 0.25], ["Se", "8j", 0.1871, 0.1033, 0]], "relaxed_in": "r²SCAN+rVV10", "starting_structure": "a calculated one from the Materials Project"}, "ground_state": {"method": "r²SCAN+rVV10", "program": "dft", "energy_above_hull_meV_per_atom": 0}, "notes_on_the_results": {"notes": ["By their coarse meshes of k-points, the list's energies can be several meV off.", "Spins are opposed in all of the Co–Co pairs at 3.15 Å. The spins form alternating (011) layers, 2.8 Å apart.", "This is the lowest state found from nine collinear starts. The list's distances and energies, per Co, are from rougher runs with fewer k-points, on the structure relaxed from parallel spins. With the two compared states relaxed and with the full k-points, this state lies 108 meV per Co below parallel spins. The list leaves out further states, from −55 up."]}}